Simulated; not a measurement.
{"formula": "Rb2TlRhF6", "space_group": "Fm-3m", "property": "electric field gradients and quadrupole couplings", "method": {"name": "r²SCAN", "program": "dft", "known_error": "In our tests on 74 crystals, 83 quadrupole couplings of various elements lay typically 10% from the measured ones, and within 25% four times in five, though small ones can be far off."}, "notes": ["The gradients are for atoms at rest. Vzz is the tensor's principal value of largest size.", "Spin–orbit coupling is left out, which can move the gradients at and beside Tl. In our tests it moved some heavy elements' by next to nothing, and Bi's in Bi₂Se₃ by over half.", "The remaining notes are on the crystal's structure and ground state.", "In our tests on compounds of Rh, Ir, Pd, Pt or Au with oxygen or a halogen, the gap in r²SCAN was typically 30 to 50% narrower than HSE06's, which may itself be too wide.", "With spin–orbit coupling a gap in r²SCAN is usually too narrow, so it needn't be nearer the real one than the gap without."], "caution": "The crystal's structure or ground state is in some doubt; see the notes after the results.", "values": {"sites": {"Rb": {"Vzz_1e21_V_per_m2": 0.0}, "Tl": {"Vzz_1e21_V_per_m2": 0.0}, "Rh": {"Vzz_1e21_V_per_m2": 0.0}, "F": {"Vzz_1e21_V_per_m2": 13.8, "asymmetry": 0.0, "Vzz_axis": "along ⟨100⟩ (towards a neighbouring Rh)"}}}, "structure": {"cell": {"a": 9.095}, "sites": [["Rb", "8c", 0.25, 0.25, 0.25], ["Tl", "4a", 0, 0, 0], ["Rh", "4b", 0.5, 0.5, 0.5], ["F", "24e", 0.2817, 0, 0]], "relaxed_in": "r²SCAN", "starting_structure": "a calculated one from the Materials Project"}, "ground_state": {"method": "r²SCAN", "program": "dft", "energy_above_hull_meV_per_atom": 11, "magnetic_order": "none"}, "notes_on_the_results": {"notes": ["Among the atoms of F, Vzz lies along 3 different directions.", "By Löwdin's projections, F's p orbital along the axis of Vzz holds 1.73 electrons, and the two across it 1.96 each on average. These counts move charge from anions to cations, so they compare only between sites with like neighbours, and to about 0.03 electron. In our tests such counts followed large changes of a gradient, but not always those of about 10%.", "The remaining notes are on the crystal's structure and ground state.", "The crystal lies 11 meV per atom above another structure of this formula, one from OQMD in space group C2/m."]}, "run_times": {"this_property": ["r²SCAN single point with electric field gradients (10 atoms, 6×6×6 k-mesh): 8 s on 4 vCPUs (Intel Xeon).", "r²SCAN single point (10 atoms, 6×6×6 k-mesh): 7 s on 4 vCPUs (Intel Xeon).", "Together these used 60 vCPU-seconds."]}}